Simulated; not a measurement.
{"material": "amorphous SiO₂/largely crystalline HfO₂ with an oxide layer of 75% Ge and 25% Y", "family": "dipole layers between amorphous silica and largely crystalline hafnia", "design": {"dopant": "Ge", "codopant": "Y", "share": 25}, "added_cations_1e14_per_cm2": {"Ge": 5.44, "Y": 1.81}, "method": "Learned potentials made this structure. NEP89 quenched the two films, and PET-MAD relaxed them, and then, with every mass set to 25 u, melted the middle of the stack at 5000 K, held it at 3200 K for 4.5 ps, cooled it to 1400 K in 9 ps and then to 100 K, and relaxed it. r²SCAN at 500 eV (PAW, Γ point, dipole correction) then relaxed it for up to 12 steps, towards 0.12 eV/Å. Atoms tagged 0 stayed where the potentials put them, and those tagged 2 moved as one body. The undoped stacks' and crystalline oxides' values were calculated beforehand in the DFT code, with the same PAW files. A threshold shift is the vacuum step of a blank, which is the same stack with a layer of HfO₂, less this stack's.", "check_against_measurements": "This method missed its check: for six elements, differences between mean shifts were 0.32 V off, where 0.25 was allowed and predicting no change gives 0.44. That supports a large change's direction, and not its size. The other quantities are unchecked. No measured shift was compared for Ge. Measured with Y alone, in other stacks: −0.14 V for 0.1 nm of its oxide, and −0.22 V for 0.7 nm (Zheng et al., IEEE Transactions on Electron Devices, 2022).", "limits": "There is no silicon channel, gate metal or fixed charge, and the layer was put at the interface by hand. The potentials have no explicit long-range electrostatics. PET-MAD's energies favour large dipoles more than r²SCAN's do, so it probably exaggerates differences between layers. The slab's free faces can set its gap. The melt's height is fixed by an assumed volume for each oxide, which the added thickness mostly repeats.", "note": "This is one small glass. Its step scatters from glass to glass by 0.6 to 1.2 V, depending on the layer, so only the mean of many is a prediction. A state's shares are as the DFT code divides it among the atoms, and another division would give other shares.", "zero_of_the_shifts": "The blank only adds HfO₂ to HfO₂, which should shift nothing, yet its vacuum step lies 0.26 ± 0.05 V from that of the stack with no layer, for an unknown cause. So the zero of these shifts is unsure by about that much, and those from the blank were mostly more negative than the measured ones. This layer's mean shift is negative from the blank and positive from the stack with no layer, so the calculation doesn't show which way it moves a threshold.", "threshold_shift_of_all_cells_V": {"mean": -0.084, "standard_error": 0.071, "cells": 126, "mean_from_the_stack_with_no_layer": 0.177}, "r2SCAN": {"vacuum_step_hafnia_less_silica_eV": -1.557, "slab_gap_eV": 4.006, "highest_filled_state_shares": {"O": 0.95, "Si": 0.0, "Hf": 0.01, "Ge": 0.02, "Y": 0.01}, "lowest_empty_state_shares": {"O": 0.55, "Si": 0.01, "Hf": 0.18, "Ge": 0.25, "Y": 0.01}, "threshold_shift_V": 0.033, "largest_force_left_eV_per_angstrom": 0.069, "dopants": {"Ge": {"effective_coordination_number": 4.01, "oxygen_bond_angstrom": 1.771, "share_of_its_oxygens_on_Si": 0.05, "share_of_its_oxygens_on_Hf": 0.65}, "Y": {"effective_coordination_number": 4.86, "oxygen_bond_angstrom": 2.276, "share_of_its_oxygens_on_Si": 0.18, "share_of_its_oxygens_on_Hf": 0.45}}, "Si_O_Si_bridges": 47, "oxygens_on_one_Si": 2, "O_O_bonds": 0}, "structure_from_the_learned_potentials": {"cell_angstrom": [10.5, 10.5, 29.0], "elements": "O Si Si O O O Si O O O O Si O Si Si O Si Si O O O Si Si O O O O O O O O O Si O O O Si Si O O O Si O O O O Si O Si O Si O O O O Si O O Si Si O O Si Si O O Si O Si O O O Hf O O Hf O O Hf O O O Hf Hf Hf O O Hf O O Hf O O Hf O O O Hf O O O O O O Hf Hf O O O O O O O O O O O Hf Hf O O O O O O Hf Hf O O Hf O O Hf Hf Hf O O O O Hf O Hf Hf Hf O O Ge O O Ge Y O Ge O Y O O Ge O Ge O O Ge O O O O", "tags": "11011110011110101111101110110111100101000000001100000110011111001001000012212211222112212211122211111112211121121222122111212212221122222111122111111111111111111111111", "positions_angstrom": [[1.51, 2.579, 9.621], [1.788, 8.038, 9.221], [0.545, 3.571, 8.731], [0.418, 2.167, 12.115], [10.316, 4.405, 9.936], [7.98, 2.378, 11.724], [4.539, 2.895, 12.706], [4.433, 6.752, 5.144], [5.133, 9.379, 5.64], [7.406, 9.649, 9.528], [4.858, 5.508, 9.381], [9.438, 5.511, 10.744], [9.434, 2.556, 13.951], [8.955, 9.348, 6.781], [5.236, 10.484, 12.008], [5.259, 4.156, 5.2], [0.041, 7.966, 11.516], [8.136, 9.37, 12.777], [1.316, 8.695, 12.266], [5.223, 0.407, 10.426], [8.283, 4.919, 11.737], [8.358, 6.497, 8.034], [2.551, 9.506, 11.537], [5.698, 3.68, 11.855], [2.996, 2.839, 11.982], [4.256, 7.725, 7.581], [8.793, 6.461, 9.591], [10.406, 6.366, 11.746], [6.817, 6.023, 7.958], [5.024, 1.339, 12.852], [9.088, 8.609, 11.722], [8.029, 8.288, 13.982], [6.257, 0.301, 9.192], [9.848, 2.943, 7.757], [9.446, 10.3, 7.995], [3.955, 9.521, 12.348], [4.066, 5.213, 5.578], [1.785, 2.076, 11.149], [5.896, 3.523, 7.61], [5.955, 1.586, 5.685], [10.474, 4.151, 5.467], [6.244, 3.152, 6.064], [1.408, 8.662, 7.818], [2.59, 8.597, 5.577], [10.284, 9.016, 5.855], [8.441, 7.936, 7.354], [7.225, 3.741, 11.321], [9.523, 0.743, 10.574], [6.064, 0.06, 6.298], [7.864, 3.404, 5.878], [1.165, 8.214, 6.284], [2.559, 4.74, 5.13], [1.379, 4.453, 7.634], [7.45, 1.431, 8.991], [2.129, 0.519, 11.204], [1.242, 4.994, 6.082], [0.971, 6.608, 6.113], [2.442, 6.557, 9.09], [9.315, 1.533, 12.093], [8.624, 0.294, 9.311], [6.611, 9.705, 12.332], [7.084, 4.038, 9.746], [9.262, 3.897, 6.542], [3.867, 6.323, 8.371], [2.869, 8.85, 10.095], [5.434, 0.229, 7.798], [4.122, 8.143, 5.983], [0.367, 8.11, 9.947], [6.134, 4.733, 8.672], [9.126, 5.378, 7.184], [7.634, 10.082, 6.141], [3.843, 5.244, 7.177], [3.939, 2.143, 18.224], [5.532, 7.682, 22.053], [5.531, 10.405, 21.859], [0.16, 2.393, 18.452], [9.032, 7.681, 22.051], [7.284, 5.195, 23.814], [0.249, 7.673, 18.488], [5.615, 3.403, 18.082], [9.034, 10.405, 21.86], [0.281, 2.755, 23.864], [9.032, 3.902, 23.441], [9.022, 4.828, 19.819], [7.363, 2.301, 18.434], [3.781, 5.196, 23.814], [9.03, 2.431, 22.051], [3.935, 7.255, 18.18], [3.781, 8.004, 23.866], [7.282, 2.754, 23.87], [9.034, 10.175, 19.771], [9.026, 1.03, 18.289], [0.174, 6.313, 20.168], [9.033, 9.152, 23.443], [0.283, 8.004, 23.866], [0.283, 10.446, 23.817], [1.582, 0.15, 15.024], [1.952, 5.041, 19.732], [5.706, 6.131, 18.21], [0.157, 7.071, 16.444], [7.344, 6.264, 20.215], [7.207, 1.019, 20.162], [6.105, 9.466, 15.39], [0.281, 5.196, 23.814], [2.033, 3.902, 23.441], [7.348, 7.527, 18.62], [3.902, 6.244, 20.134], [1.326, 4.247, 17.882], [7.282, 10.444, 23.817], [3.906, 1.012, 20.134], [5.712, 0.715, 18.028], [9.034, 5.155, 21.857], [3.601, 3.755, 19.563], [2.033, 10.404, 21.86], [5.533, 5.156, 21.858], [5.533, 2.431, 22.054], [7.233, 3.717, 20.003], [5.533, 3.902, 23.441], [7.282, 6.567, 22.341], [1.482, 4.312, 14.964], [7.342, 2.619, 16.254], [1.399, 9.417, 17.769], [2.033, 2.43, 22.052], [9.019, 6.162, 18.223], [3.782, 2.755, 23.867], [3.782, 1.315, 22.342], [5.471, 4.78, 19.731], [7.283, 8.004, 23.868], [2.031, 5.156, 21.858], [2.032, 9.152, 23.442], [3.581, 5.74, 16.69], [3.666, 9.037, 19.455], [0.281, 6.566, 22.34], [5.533, 9.152, 23.443], [0.281, 1.316, 22.341], [2.032, 7.682, 22.05], [3.782, 10.446, 23.818], [0.23, 1.056, 20.19], [1.997, 1.442, 18.391], [1.984, 10.311, 19.697], [0.376, 9.055, 20.01], [7.281, 1.316, 22.343], [3.782, 6.567, 22.34], [5.503, 10.076, 19.805], [8.93, 0.26, 13.056], [0.299, 3.746, 20.041], [6.738, 7.814, 15.048], [10.378, 2.405, 16.347], [8.955, 3.561, 18.231], [2.308, 4.534, 16.432], [5.363, 4.481, 15.834], [4.467, 3.578, 14.132], [8.892, 3.012, 15.55], [7.738, 7.3, 16.454], [1.089, 2.26, 14.449], [5.775, 6.433, 14.852], [5.68, 8.675, 18.014], [9.184, 6.211, 16.388], [7.202, 8.975, 20.059], [2.319, 9.897, 16.343], [3.443, 3.157, 16.572], [8.979, 8.732, 18.327], [5.089, 9.845, 16.738], [8.714, 4.823, 15.498], [3.742, 0.524, 16.67], [2.043, 6.734, 18.529], [3.625, 8.607, 16.478]]}, "structure_after_r2SCAN": {"cell_angstrom": [10.5, 10.5, 29.0], "elements": "O Si Si O O O Si O O O O Si O Si Si O Si Si O O O Si Si O O O O O O O O O Si O O O Si Si O O O Si O O O O Si O Si O Si O O O O Si O O Si Si O O Si Si O O Si O Si O O O Hf O O Hf O O Hf O O O Hf Hf Hf O O Hf O O Hf O O Hf O O O Hf O O O O O O Hf Hf O O O O O O O O O O O Hf Hf O O O O O O Hf Hf O O Hf O O Hf Hf Hf O O O O Hf O Hf Hf Hf O O Ge O O Ge Y O Ge O Y O O Ge O Ge O O Ge O O O O", "tags": "11011110011110101111101110110111100101000000001100000110011111001001000012212211222112212211122211111112211121121222122111212212221122222111122111111111111111111111111", "positions_angstrom": [[1.505, 2.597, 9.642], [1.808, 8.125, 9.252], [0.545, 3.571, 8.731], [0.359, 2.337, 12.099], [10.332, 4.444, 9.926], [8.05, 2.455, 11.611], [4.526, 3.099, 12.738], [4.433, 6.752, 5.144], [5.133, 9.379, 5.64], [7.377, 9.727, 9.558], [4.854, 5.5, 9.378], [9.489, 5.583, 10.731], [9.101, 3.151, 14.092], [8.955, 9.348, 6.781], [5.275, 10.708, 12.011], [5.259, 4.156, 5.2], [0.104, 8.058, 11.593], [8.187, 9.619, 12.866], [1.425, 8.751, 12.301], [5.256, 0.639, 10.426], [8.32, 5.013, 11.714], [8.358, 6.497, 8.034], [2.61, 9.622, 11.555], [5.763, 3.806, 11.918], [3.01, 3.036, 11.946], [4.256, 7.725, 7.581], [8.841, 6.525, 9.575], [10.452, 6.446, 11.731], [6.817, 6.023, 7.958], [4.976, 1.529, 12.883], [9.173, 8.709, 11.956], [7.883, 8.72, 14.171], [6.25, 0.393, 9.183], [9.848, 2.943, 7.757], [9.446, 10.3, 7.995], [4.054, 9.656, 12.301], [4.066, 5.213, 5.578], [1.806, 2.202, 11.202], [5.896, 3.523, 7.61], [5.955, 1.586, 5.685], [10.474, 4.151, 5.467], [6.244, 3.152, 6.064], [1.408, 8.662, 7.818], [2.59, 8.597, 5.577], [10.284, 9.016, 5.855], [8.441, 7.936, 7.354], [7.265, 3.837, 11.328], [9.585, 0.752, 10.454], [6.064, 0.06, 6.298], [7.864, 3.404, 5.878], [1.165, 8.214, 6.284], [2.559, 4.74, 5.13], [1.379, 4.453, 7.634], [7.472, 1.482, 8.909], [2.126, 0.645, 11.346], [1.242, 4.994, 6.082], [0.971, 6.608, 6.113], [2.476, 6.64, 9.144], [9.367, 1.581, 11.859], [8.601, 0.322, 9.248], [6.706, 10.018, 12.314], [7.092, 4.066, 9.747], [9.262, 3.897, 6.542], [3.867, 6.323, 8.371], [2.873, 9.021, 10.073], [5.434, 0.229, 7.798], [4.122, 8.143, 5.983], [0.398, 8.247, 10.017], [6.134, 4.733, 8.672], [9.126, 5.378, 7.184], [7.634, 10.082, 6.141], [3.843, 5.244, 7.177], [3.618, 2.692, 18.27], [5.197, 8.23, 22.126], [5.195, 10.953, 21.932], [-0.152, 2.962, 18.543], [8.696, 8.23, 22.124], [6.948, 5.744, 23.887], [-0.065, 8.254, 18.577], [5.278, 3.958, 18.172], [8.699, 10.953, 21.933], [-0.054, 3.303, 23.937], [8.696, 4.451, 23.514], [8.698, 5.408, 19.892], [7.042, 2.892, 18.512], [3.445, 5.744, 23.887], [8.694, 2.979, 22.124], [3.605, 7.79, 18.206], [3.445, 8.552, 23.939], [6.946, 3.302, 23.942], [8.702, 10.746, 19.845], [8.694, 1.605, 18.378], [-0.15, 6.885, 20.245], [8.698, 9.7, 23.516], [-0.053, 8.552, 23.939], [-0.053, 10.994, 23.89], [1.246, 0.67, 15.091], [1.63, 5.606, 19.796], [5.38, 6.702, 18.316], [-0.171, 7.726, 16.515], [7.036, 6.834, 20.297], [6.859, 1.593, 20.232], [5.782, 9.971, 15.423], [-0.055, 5.744, 23.887], [1.697, 4.45, 23.514], [7.013, 8.094, 18.71], [3.556, 6.794, 20.209], [1.04, 4.8, 17.94], [6.946, 10.993, 23.889], [3.584, 1.578, 20.201], [5.405, 1.269, 18.062], [8.698, 5.704, 21.93], [3.264, 4.313, 19.616], [1.697, 10.953, 21.932], [5.197, 5.704, 21.931], [5.197, 2.979, 22.127], [6.904, 4.293, 20.073], [5.197, 4.45, 23.514], [6.946, 7.115, 22.414], [1.222, 4.808, 14.997], [7.022, 3.297, 16.35], [1.09, 9.98, 17.849], [1.697, 2.978, 22.124], [8.71, 6.742, 18.293], [3.446, 3.303, 23.94], [3.446, 1.864, 22.415], [5.124, 5.333, 19.804], [6.947, 8.552, 23.941], [1.695, 5.704, 21.931], [1.697, 9.7, 23.515], [3.292, 6.262, 16.746], [3.337, 9.605, 19.513], [-0.055, 7.114, 22.413], [5.197, 9.7, 23.516], [-0.055, 1.864, 22.414], [1.696, 8.23, 22.123], [3.446, 10.994, 23.89], [-0.097, 1.624, 20.266], [1.676, 2.008, 18.456], [1.668, 10.875, 19.763], [0.059, 9.633, 20.089], [6.945, 1.864, 22.416], [3.446, 7.115, 22.413], [5.171, 10.649, 19.864], [9.052, 0.502, 13.034], [-0.018, 4.326, 20.117], [6.449, 8.33, 15.11], [10.062, 2.976, 16.469], [8.641, 4.136, 18.322], [2.017, 5.059, 16.476], [5.101, 4.942, 15.832], [4.413, 3.855, 14.126], [8.602, 3.649, 15.661], [7.382, 7.873, 16.571], [0.686, 2.763, 14.521], [5.525, 6.927, 14.872], [5.347, 9.236, 18.073], [8.87, 6.852, 16.464], [6.856, 9.545, 20.137], [1.996, 10.416, 16.4], [3.166, 3.687, 16.599], [8.654, 9.296, 18.435], [4.779, 10.381, 16.788], [8.437, 5.456, 15.583], [3.413, 1.04, 16.749], [1.718, 7.29, 18.585], [3.304, 9.135, 16.522]]}, "run_times": ["melt and quench of 2 cells with the learned potential PET-MAD, 64 runs (167 atoms): 2,322 to 6,673 s each on 4 vCPUs (AMD EPYC, Intel Xeon).", "r²SCAN relaxation, 127 runs (167 atoms): 107 to 737 s each on 16 vCPUs (AMD EPYC, Intel Xeon).", "HSE06 single point, 4 runs (167 atoms): 471 to 529 s each on 16 vCPUs (AMD EPYC)."]}